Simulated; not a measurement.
{"formula": "Nb3SI3Cl4", "space_group": "P3m1", "property": "refractive index and optical absorption", "method": {"name": "r²SCAN+rVV10 by independent particles, moved to HSE06's gap, without excitons, local fields, phonons or spin–orbit coupling", "program": "dft", "known_error": "In our tests on 54 crystals with direct gaps over 1.2 eV, it missed the refractive index measured below the gap by 3% on average, while Abbe numbers were about a quarter too high, and absorption near the edge was often only half the measured."}, "notes": ["Local fields would lower the index and the absorption most for light polarised perpendicular to its layers. In our tests on four layered semiconductors, that index less the one within the layers was 0.2 to 0.6 too high, so a large birefringence may be half the real one, and a small one many times too small or of the wrong sign. If p, d or f levels of I form a band edge, spin–orbit coupling mixes them, which can brighten a weak or forbidden transition, though not one that parity forbids.", "The onsets share the error of HSE06's gap. We have no test on such crystals, and in our tests on other compounds of early transition metals HSE06 was usually wider than the measured gap, mostly an edge of absorption, by 0.4 to 1.0 eV.", "Coordinates of k are in the reciprocal axes of the conventional cell.", "The remaining notes are on the crystal's structure and ground state.", "With spin–orbit coupling a gap in r²SCAN+rVV10 is usually too narrow, so it needn't be nearer the real one than the gap without."], "caution": "Some of these results are doubtful; see the notes after them.", "structure": {"cell": {"a": 7.236, "c": 6.348}, "sites": [["Nb", "3d", 0.132, 0.868, 0], ["S", "1a", 0, 0, 0.2707], ["I", "3d", 0.5029, 0.4971, 0.2569], ["Cl", "1b", "1/3", "2/3", 0.8104], ["Cl", "3d", 0.8371, 0.1629, 0.756]], "relaxed_in": "r²SCAN+rVV10", "starting_structure": "a calculated one, made by putting other elements into a structure from the Materials Project or the Crystallography Open Database and relaxing it with the learned potential PET-OMat"}, "values": {"refractive_index_at_long_wavelengths": 2.75, "electronic_permittivity": 7.58, "refractive_index_at_589_nm": 2.79, "refractive_index_at_589_nm_by_polarisation": {"across c": 2.83, "along c": 2.78}, "birefringence_at_long_wavelengths": 0.562, "birefringence_at_589_nm": 0.047, "abbe_number": null, "onset_of_direct_absorption_at_1_per_μm_eV": 1.66, "onset_above_band_gap_eV": 0.04, "onset_of_direct_absorption_at_10_per_μm_eV": 1.71, "direct_absorption_at_589_nm_per_μm": 13, "efficiency_of_an_ideal_solar_cell_0.5_μm_thick_by_direct_absorption_percent": 28.6}, "ground_state": {"method": "r²SCAN+rVV10", "program": "dft", "energy_above_hull_meV_per_atom": 34, "magnetic_order": "none"}, "notes_on_the_results": {"notes": ["Every transition is moved up by 0.62 eV, which makes the least direct gap 1.66 eV, as in HSE06. The band gap in HSE06 is 1.62 eV, and without phonons nothing is absorbed between the two.", "The transition across r²SCAN+rVV10's least direct gap, at a point near k = (0.12, 0.12, 0), is weak: its Kane energy 2|p|²/m is 0.11 eV, as a mean over polarisations (0.16 across c and 0.01 along c). The first transition at that point whose mean Kane energy is 1 eV or more lies 2.30 eV higher. But absorption is strong just above that gap, so the transition across the least direct gap doesn't describe the edge.", "The polarisations' onsets lie close together: their spread, from where one reaches 1 per μm to where all do, is 0.02 eV.", "Up to 9 eV, the mean ε₂, smoothed by 0.1 eV, has 5 peaks, of which the lowest in energy and the most prominent are 5.6 at 1.9 eV, 5.8 at 2.8 eV, 8.1 at 3.9 eV and 7.8 at 6.1 eV.", "Light of 589 nm lies above the direct gap, so the index there is the real part of a complex one, which we haven't tested and which can change fast with the wavelength. The mean index rises by 0.0851 from 656 to 486 nm, for an Abbe number of 20.9, which doesn't count, since the crystal absorbs at or near those wavelengths.", "Sunlight (AM1.5G) offers 25.0 mA/cm² above the band gap of 1.62 eV, of which a film 500 nm thick on a mirror, with no reflection at its front, absorbs 23.6. With only the radiative loss of a perfect absorber with that gap, a film's efficiency would be 28.6%.", "Spin–orbit coupling, which is left out, narrows the least direct gap by 0.19 eV, and may move the onsets by as much.", "The remaining notes are on the crystal's structure and ground state.", "At its size, the gap in r²SCAN+rVV10 is typically 20 to 40% too narrow, by our tests, and can be under half the real one."]}, "run_times": {"this_property": ["HSE06 single point with band energies (11 atoms, 80 k-points, bands at 5 k-points): 52 s on 16 vCPUs (AMD EPYC).", "r²SCAN+rVV10 single point with independent-particle optics (11 atoms, 80 k-points, 130 bands, k·p interpolation between the k-points): 57 s on 4 vCPUs (Intel Xeon).", "r²SCAN+rVV10 single point with independent-particle optics (11 atoms, 80 k-points, 1 k-point for the optics, 33 empty bands): 42 s on 4 vCPUs (Intel Xeon).", "Together these used 20 vCPU-minutes."]}}